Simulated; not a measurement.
{"formula": "KMgInCl4", "space_group": "P2_1/m", "property": "relaxed structure and formation energy", "method": {"name": "r²SCAN+rVV10", "program": "dft"}, "notes": ["A learned potential took the relaxation's first steps, and DFT finished it. No distortion of lower symmetry was looked for, except any that an order of spins or orbitals brings, so the crystal may be unstable against one.", "The hull is built from a list of measured and predicted phases of these elements, in the same method. Most of those were relaxed by a learned potential and then loosely by DFT, which in a few left the potential's cell as it was.", "A label such as Cl1 counts that element's sites, in the structure's order.", "The formation energy is relative to bcc K, hcp Mg, fcc In and Cl₂ molecules.", "Our list of phases has no other structure of this formula, so none was compared.", "The gap of a halide in r²SCAN+rVV10 is typically 25 to 35% too narrow, by our tests."], "structure": {"cell": {"a": 7.033, "b": 6.979, "c": 8.707, "beta": 109.08}, "sites": [["K", "2e", 0.2121, 0.25, 0.0475], ["Mg", "2e", 0.7801, 0.25, 0.2086], ["In", "2e", 0.2781, 0.25, 0.5654], ["Cl", "2e", 0.597, 0.25, 0.933], ["Cl", "2e", 0.5753, 0.25, 0.3693], ["Cl", "4f", -0.0075, 0.4965, 0.7362]], "relaxed_in": "r²SCAN+rVV10", "before_relaxation": {"source": "a calculated one from the Alexandria database", "space_group": "P2_1/m", "cell": {"a": 7.566, "b": 7.31, "c": 8.699, "beta": 107.47}, "sites": [["K", "2e", 0.2152, 0.25, 0.0715], ["Mg", "2e", 0.7498, 0.25, 0.192], ["In", "2e", 0.2666, 0.25, 0.5865], ["Cl", "2e", 0.5613, 0.25, 0.9216], ["Cl", "2e", 0.5716, 0.25, 0.3686], ["Cl", "4f", 0.0426, 0.5013, 0.7613]]}}, "values": {"formation_energy_eV_per_atom": -1.838, "energy_above_hull_meV_per_atom": 87, "cohesive_energy_eV_per_atom": 3.36, "band_gap_eV": 4.12, "gap_is_direct": false, "least_direct_gap_eV": 4.27, "density_g_per_cm3": 2.63, "volume_Å3_per_atom": 28.85, "magnetic_order": "none", "dimensions_of_bonding": 3, "is_polar": false, "nearest_neighbours_Å": {"Mg–Cl": 2.31, "In–Cl": 3.1, "K–Cl": 3.11}, "neighbours": {"K": "8 Cl (6 at 3.11 to 3.24 and 2 at 3.72 Å) and 2 Mg at 3.74 and 3.78 Å [1 more Cl at 4.11 Å]", "Mg": "4 Cl (1 at 2.31, 1 at 2.32 and 2 at 2.33 Å) [MgCl₄ tetrahedron, angles 99 to 113°]", "In": "8 Cl at 3.10 to 3.63 Å", "Cl1": "1 Mg at 2.32 Å, 3 K (1 at 3.18 and 2 at 3.72 Å) and 1 In at 3.25 Å", "Cl2": "1 Mg at 2.31 Å, 3 In (1 at 3.10 and 2 at 3.63 Å) and 1 K at 3.11 Å", "Cl3": "1 Mg at 2.33 Å, 2 K at 3.16 and 3.24 Å and 2 In at 3.22 and 3.34 Å"}, "shortest_distances_of_other_pairs_Å": {"Mg–In": 3.85}, "lowest_mixture_of_other_formulas": [{"formula": "KMgCl3", "space_group": "Pnma", "share_of_atoms": 0.714, "formation_energy_eV_per_atom": -2.292, "structure_is_from": "Alexandria"}, {"formula": "In7Cl9", "space_group": "Pa-3", "share_of_atoms": 0.254, "formation_energy_eV_per_atom": -1.137, "structure_is_from": "the Materials Project"}, {"formula": "In", "share_of_atoms": 0.032}], "energy_above_that_mixture_meV_per_atom": 87}, "notes_on_the_results": {"notes": ["Through its 4 Cl, Mg shares edges with 3 In, and corners with 2 In. Through its 8 Cl, In shares edges with 3 Mg and 4 In, and corners with 2 Mg and 2 In. That count leaves out K.", "No moments survive from a start with parallel spins.", "The band gap is indirect, from the zone-boundary point k = (0, 0.5, 0.5) to the zone-boundary point k = (0, 0, 0.5). The least direct gap lies at a point near k = (0.5, 0.42, 0). Here k is in the reciprocal axes of the conventional cell."], "on_the_method": {"known_error": "On compounds with a large volume per atom in our tests, it missed measured formation enthalpies by 0.06 eV per atom and volumes by 1.7% on average. Its competing phases and elements may have used any of our builds. Put on one zero, their energies agreed within 0.13 meV per atom in nine of ten, but about one magnetic run in fifty ended in another state."}}, "run_times": {"relaxation_and_ground_state": ["The learned potential PET-MAD, first guess at the structure, which DFT may not use (14 atoms): 8 s on 4 vCPUs (AMD EPYC).", "r²SCAN+rVV10 single point (14 atoms, 24 k-points, spin-polarised): 30 s on 4 vCPUs (Intel Xeon).", "r²SCAN+rVV10 relaxation, 3 runs (14 atoms): from 6 s (24 k-points, 2 steps) to 29 s (24 k-points, 12 steps) on 16 vCPUs (Intel Xeon), summing to 49 s.", "r²SCAN+rVV10 single point with band energies, 3 runs (14 atoms, 24 k-points): from 6 s (bands at 23 k-points) to 15 s (bands at 38 k-points) on 16 vCPUs (Intel Xeon), summing to 31 s.", "Together these used 24 vCPU-minutes."]}}